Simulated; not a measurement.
{"formula": "La2NiTe", "space_group": "R-3m", "property": "optical response and colour of a metal", "method": {"name": "r²SCAN+rVV10", "program": "dft", "known_error": "In our tests on 21 metals, its reflectance near 633 nm missed the measured one by 4 percentage points in the median, but by 19 to 28 in copper, TiN and AuAl₂, and in an earlier test by 38 in VN."}, "notes": ["The spectrum is that of independent particles, without local fields or spin–orbit coupling. The free electrons' damping isn't calculated, but taken as 0.1 eV. The transitions between bands are smeared by 0.1 eV, and their lifetimes, which would smooth peaks and dips, are left out.", "A reflectance is a flat surface's at normal incidence, and the colour is that of its mirror reflection in daylight. They and ε are means over polarisations. The film is free-standing and has that mean ε, and the sunlight is AM1.5G. The sphere is far smaller than the wavelength, and a value for a range is a mean over photon energy. The dip is the lowest clear local minimum from 390 to 750 nm, and its place is only rough.", "r²SCAN+rVV10 misplaces the f levels of La, so the transitions from or to them are unreliable.", "The lowest plasmon is taken as the first energy at which ε₁ rises through zero with an ε₂ under 2, or under 5 if that zero is sharp. The strongest peak of energy loss can lie far higher. Over 8 eV ε₁ often grazes zero, so the plasmon can be many eV wide, and another zero could have counted. Its energy hasn't been tested against measurement."], "structure": {"cell": {"a": 4.203, "c": 23.076}, "sites": [["La", "6c", 0, 0, 0.2632], ["Ni", "3a", 0, 0, 0], ["Te", "3b", 0, 0, 0.5]], "relaxed_in": "r²SCAN+rVV10", "starting_structure": "a calculated one from the Alexandria database"}, "values": {"unscreened_plasma_energy_of_free_electrons_eV": 2.12, "least_unscreened_plasma_energy_over_polarisations_eV": 1.47, "polarisation_of_plasmon_and_onset": "across c", "lowest_plasmon_eV": 13.26, "interband_onset_eV": null, "reflectance_percent": {"450 nm": 43, "550 nm": 40, "633 nm": 35, "650 nm": 32}, "permittivity_at_633_nm": {"ε1": 11, "ε2": 7.6}, "dip_in_reflectance": {"wavelength_nm": 720, "reflectance_percent": 27}, "interband_ε2": {"0.5 eV": 48, "0.75 eV": 30, "1 eV": 12, "1.25 eV": 8.6, "1.5 eV": 9.2, "2 eV": 8.6, "3 eV": 12, "5 eV": 7.7}, "colour_CIELAB": {"L*": 69, "a*": -3, "b*": -5, "C*": 6}, "sunlight_absorbed_by_an_opaque_piece_percent": 57, "daylight_through_a_10_nm_film_percent": 34, "width_of_hyperbolic_range_eV": 0.0, "absorption_of_a_small_sphere_in_water_um2_per_um3": {"400 to 700 nm": 13, "700 to 1350 nm": 11}, "mean_interband_ε2_from_800_to_2500_nm": 19}, "ground_state": {"method": "r²SCAN+rVV10", "program": "dft", "energy_above_hull_meV_per_atom": 105, "magnetic_order": "none"}, "notes_on_the_results": {"notes": ["The free electrons' plasma energy is 2.12 eV (2.4 across c and 1.5 along c). The plasmon is given for light polarised across c, where the crystal conducts best. That polarisation's ε₁ first rises through zero at 1.47 eV, but with an ε₂ of 6.8 that is too damped to count as a plasmon. The lowest zero that is sharp, or has little loss, is the plasmon at 13.26 eV.", "Up to 8 eV, the mean ε₂ of the transitions between bands has local peaks of 17 at 2.6 eV and 11 at 4.2 eV. For light polarised across c, the ε₂ of the transitions between bands is already over 1 at 0.3 eV, the lowest energy that is looked at, so no onset is given. A clear window, in which it stays under 1 just above the plasmon, is looked for only where the plasmon lies under 5 eV.", "Between 0.5 and 5 eV, a small sphere of it in water absorbs with its most prominent peak at 4.76 eV, where its cross-section for each volume is 66 μm² per μm³ and ε is −1.1 + 5.6i for the polarisation that absorbs most. The sphere's plasmon needs ε₁ near −3.5 and a small ε₂.", "From 1.02 eV to 1.47 eV, ε₁ is negative for one polarisation and positive for another, and that is the widest of several such stretches. But to count as hyperbolic it has to be larger in size than ε₂ in both, and no such range is 0.05 eV wide. Within that stretch it comes nearest at 1.11 eV, where ε is −6.4 + 11i across c and 4.0 + 7.1i along c."]}, "run_times": {"this_property": ["r²SCAN+rVV10 single point with independent-particle optics (4 atoms, 500 k-points, 91 bands, k·p interpolation between the k-points): 61 s on 4 vCPUs (Intel Xeon)."]}}